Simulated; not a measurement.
{"formula": "Ni5RhCu2", "space_group": "Immm", "property": "magnetic ground state among collinear orders", "method": {"name": "r²SCAN", "program": "dft", "known_error": "On metals of V to Ni other than oxides and halides in our tests, it told rightly whether a magnet has a net moment or is an antiferromagnet in 82 of 96, made strong magnets' net moments 14% too large on average, and gave moments to 13 of 22 that have no magnetic order. Its competing phases and elements may have used any of our builds. Put on one zero, their energies agreed within 0.13 meV per atom in nine of ten, but about one magnetic run in fifty ended in another state."}, "notes": ["The moments are spins alone, and a site's is that within a sphere whose radius is about 0.4 of its atom's shortest bond.", "A label such as Ni1 counts that element's sites, in the structure's order.", "Moments that are too large can reverse the polarisation's sign, as they do in iron.", "In our tests r²SCAN made most magnetic metals' net moments too large, a few by over half. A weak moment can be several times too large, and even a large one may not be real."], "caution": "Some of these results are doubtful; see the notes after them.", "values": {"magnetic_order": "ferromagnetic", "kind_of_order_is_decided_in_this_method": true, "net_moment_μB_per_formula_unit": 3.95, "magnetisation_T": 0.51, "site_moments_μB": {"Ni1": 0.76, "Ni2": 0.7, "Rh": 0.67, "Cu1": 0.03}, "spin_polarisation_at_fermi_level_percent": -63, "list_of_orders": [{"order": "parallel spins", "energy_meV_per_magnetic_atom": 0}, {"order": "spins opposed in none of the Ni2–Ni2 pairs at 2.51 Å and 1/3 at 3.56 Å (0.6 μB on only 4/5 of the Ni and no moment on Rh)", "energy_meV_per_magnetic_atom": 28}, {"order": "spins opposed in half of the Ni2–Ni2 pairs at 2.51 Å and 2/3 at 3.56 Å (0.5 μB on only 4/5 of the Ni and no moment on Rh)", "energy_meV_per_magnetic_atom": 36}]}, "structure": {"cell": {"a": 5.015, "b": 5.044, "c": 7.109}, "sites": [["Ni", "2a", 0, 0, 0], ["Ni", "8k", 0.25, 0.25, 0.25], ["Rh", "2b", 0, 0.5, 0.5], ["Cu", "2c", 0.5, 0.5, 0], ["Cu", "2d", 0.5, 0, 0.5]], "relaxed_in": "r²SCAN", "starting_structure": "a calculated one from the Alexandria database"}, "ground_state": {"method": "r²SCAN", "program": "dft", "energy_above_hull_meV_per_atom": 49}, "notes_on_the_results": {"notes": ["By their coarse meshes of k-points, the list's energies can be several meV off.", "The polarisation is averaged over about 0.1 eV, and is negative since it favours the minority spin.", "This is the lowest state found from 16 collinear starts. The list's distances and energies, per Ni or Rh atom, are from rougher runs with fewer k-points, on the structure relaxed from parallel spins. The list leaves out further states, from +46 up."]}}